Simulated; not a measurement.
{"material": "amorphous Si₇₄Al₂₆ oxide", "family": "silicate glasses and oxynitrides", "design": {"base": "Si", "second": "Al", "second_percent": 26, "third": null, "third_percent": 0, "fourth": null, "fourth_percent": 0, "nitrogen": 0}, "nominal_atomic_percent": {"Al": 9.06, "O": 65.16, "Si": 25.78}, "method": "The learned potential PET-MAD-S 1.6 cooled 6 melts of about 100 atoms (starting temperature 4300 to 4500 K) at 94 to 99 K/ps, with its pressure corrected to DFT's, to 45% of their starting temperature, and then to 300 K in a few ps. r²SCAN+rVV10 then relaxed each glass's atoms and volume at 0 K. Springs kept the hot anions from pairing. So fast a quench leaves more disorder than a real glass has, and the composition may really crystallise or unmix. VASP then calculated the cells in r²SCAN+rVV10 at one k-point, without spin. A cell counts as relaxed if no force is over 0.15 eV/Å. A learned potential proposes how the ions follow a strain or a field, and directions in which it slides are pinned. That can leave one cell's modulus a fifth too high. The moduli are Voigt's averages, an upper bound. Neighbours are counted within 1.32 times the cation's usual distance to its three nearest anions, and their means are over the cations. The mean bond length averages each kind of bond's median. The formation energy is from the elements' crystals and molecules, whose runs had their own cutoff and k-meshes, with no correction. The electrons' responses are plain r²SCAN's. The spectrum is of independent electrons on a finer mesh, with the empty bands raised by HSE06's shift. Tauc's line is fitted where α is 30,000 to 200,000 per cm, and no gap is given where it ends well below the cells' lowest transitions. The index is at 633 nm, from ε∞ in a finite field, with that spectrum's dispersion.", "check_against_measurements": {"summary": "Against measurements on dense films and bulk glasses of oxides and oxynitrides, this method's mean error, and its root-mean-square error in a change, were: density 1% low and 5% (45 cases); Young's modulus 18% low and 21% (29 cases); index 1% high and 3% (34 cases); dielectric constant κ 3% low and 37% (76 cases); Tauc gap 13% low and 23% (31 cases, and 1 with no value). Over amorphous materials of all sorts, they were 1% high and 2% for 50 bond lengths, and 1% high and 13% for 53 coordination numbers. No formation energy or thermal conductivity was compared.", "properties": {"density": {"bar": "met", "least_change_taken_as_resolved": "12%"}, "Young's modulus": {"bar": "missed, with an error in a change of 21% (23% among films), against a bar of 11% and 64% for predicting no change", "least_change_taken_as_resolved": "26%"}, "refractive index": {"bar": "missed, with an error in a change of 4.1% among films, against a bar of 3.5% and 19% for predicting no change", "least_change_taken_as_resolved": "7%"}, "dielectric constant κ": {"bar": "missed, with an error in a change of 37% (45% among films), against a bar of 15% and 90% for predicting no change", "least_change_taken_as_resolved": "57%"}, "Tauc gap": {"bar": "missed, with an error in a change of 23%, against a bar of 9% and 39% for predicting no change", "least_change_taken_as_resolved": "26%"}, "mean bond length": {"bar": "missed, with an error in a change of 2.7% among films, against a bar of 2% and 22% for predicting no change", "least_change_taken_as_resolved": "4%"}, "mean coordination number": {"bar": "missed, with an error in a change of 13% (15% among films), against a bar of 10% and 69% for predicting no change", "least_change_taken_as_resolved": "17%"}}}, "density_g_per_cm3": {"mean": 2.325, "standard_error": 0.042, "cells": 6}, "youngs_modulus_gpa": {"mean": 74.578, "standard_error": 3.063, "cells": 6}, "refractive_index": {"mean": 1.497, "standard_error": 0.012, "cells": 4}, "static_dielectric_constant": {"mean": 4.471, "standard_error": 0.151, "cells": 4}, "tauc_gap_ev": {"mean": 6.631, "standard_error": 0.045, "cells": 4}, "mean_coordination": {"mean": 4.014, "standard_error": 0.022, "cells": 6}, "mean_bond_length_angstrom": {"mean": 1.653, "standard_error": 0.005, "cells": 6}, "formation_energy_ev_per_atom": {"mean": -2.984, "standard_error": 0.004, "cells": 6}, "reuss_lower_bound_on_youngs_modulus_gpa": 65.506, "neighbours": {"Al": {"O": {"number": 4.056, "median_distance_angstrom": 1.752}}, "O": {"Al": {"number": 0.557, "median_distance_angstrom": 1.752}, "Si": {"number": 1.588, "median_distance_angstrom": 1.619}}, "Si": {"O": {"number": 4.0, "median_distance_angstrom": 1.619}}}, "spectrum": {"note": "Near and below the gap it includes the defect states that so fast a quench leaves.", "photon_energy_ev": [5.6, 6.1, 6.6, 7.1, 7.6, 8.1, 8.6, 9.1, 9.6], "epsilon_2": [0.0, 0.001, 0.014, 0.038, 0.122, 0.232, 0.386, 0.557, 0.759]}, "notes_on_the_results": {"remarks": ["HSE06's highest filled and lowest empty levels at Γ, which may be a defect's, lie 6.40, 5.60, 6.23, 6.17 eV apart in the cells. It puts the six levels on each side of the gap 1.15 eV further apart, on average, than r²SCAN does.", "Tauc's line is fitted to the cells' mean r²SCAN spectrum of independent electrons, raised by that much, where α is 30,000 to 200,000 cm⁻¹. α first reaches 10,000 cm⁻¹ at 7.20 eV and 100,000 cm⁻¹ at 8.70 eV.", "The cells' own indices are 1.520, 1.463, 1.501, 1.504, and those cells' mean density is 2.346 g/cm³."]}, "run_times": ["melt and quench on the learned potential PET-MAD-S 1.6 (with VASP's single points, to correct its pressure) (103 atoms): 8,175 s on 4 vCPUs (AMD EPYC).", "r²SCAN+rVV10 relaxation in VASP, 6 runs (98 to 103 atoms): 232 to 566 s each on 16 vCPUs (AMD EPYC, Intel Xeon).", "r²SCAN response to a field in VASP, 4 runs (98 to 103 atoms): 997 to 1,367 s each on 16 vCPUs (AMD EPYC, Intel Xeon).", "r²SCAN+rVV10 force constants in VASP, 4 runs (98 to 103 atoms): 367 to 574 s each on 16 vCPUs (AMD EPYC, Intel Xeon).", "r²SCAN+rVV10 elastic constants in VASP, 6 runs (98 to 103 atoms): 720 to 1,026 s each on 16 vCPUs (AMD EPYC, Intel Xeon).", "HSE06 levels in VASP, 4 runs (98 to 103 atoms): 103 to 165 s each on 16 vCPUs (AMD EPYC, Intel Xeon).", "r²SCAN optical spectrum in VASP, 4 runs (98 to 103 atoms): 355 to 696 s each on 16 vCPUs (AMD EPYC, Intel Xeon).", "melt and quench on the learned potential PET-MAD-S 1.6, 5 runs (98 to 103 atoms): 3,078 to 7,748 s each on 4 vCPUs (AMD EPYC, Intel Xeon).", "r²SCAN response to a field in VASP (again, by damped steps, as the Born charges had missed their sum rule), 3 runs (98 to 103 atoms): 985 to 2,773 s each on 16 vCPUs (AMD EPYC, Intel Xeon)."]}